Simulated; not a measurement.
{"formula": "RbK2YV2O8", "space_group": "P-3m1", "property": "band gap", "method": {"name": "HSE06, without phonons or spin–orbit coupling, but for the values that name the coupling", "program": "dft"}, "structure": {"cell": {"a": 5.938, "c": 7.629}, "sites": [["Rb", "1a", 0, 0, 0], ["K", "2d", "1/3", "2/3", 0.3109], ["Y", "1b", 0, 0, 0.5], ["V", "2d", "1/3", "2/3", 0.755], ["O", "2d", "1/3", "2/3", 0.971], ["O", "6i", 0.1756, 0.8244, 0.6748]], "relaxed_in": "r²SCAN", "starting_structure": "a calculated one from the Materials Project"}, "values": {"band_gap_eV": 4.98, "gap_type": "indirect", "valence_top_at": "M", "conduction_bottom_at": "Γ", "least_direct_gap_eV": 5.11, "least_direct_gap_at": "Γ", "band_gap_with_spin_orbit_eV": 4.97}, "ground_state": {"method": "r²SCAN", "program": "dft", "energy_above_hull_meV_per_atom": 0, "band_gap_eV": 3.8, "magnetic_order": "none"}, "notes_on_the_results": {"notes": ["The gap with spin–orbit coupling is HSE06's, less the 0.01 eV that the coupling takes from the gap in r²SCAN on this structure."], "on_the_method": {"known_error": "In our tests on 35 oxides of early transition metals to which it gave over 4 eV, HSE06's gap was always wider than the measured one, mostly an edge of absorption, by 1.0 eV on average."}}, "run_times": {"this_property": ["HSE06 single point with band energies (14 atoms, 36 k-points, bands at 4 k-points): 17 s on 16 vCPUs (Intel Xeon).", "r²SCAN+SOC single point with band energies (14 atoms, 48 k-points, with a search for the band edges over many further k-points): 7 s on 16 vCPUs (Intel Xeon).", "Together these used 6.4 vCPU-minutes.", "Of these, the runs added for a study of the band edges with spin–orbit coupling (methods run: r²SCAN+SOC) used 1.9 vCPU-minutes.", "A calculation may also rest on runs that weren't added for it."]}}